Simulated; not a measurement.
{"formula": "TiVIr2", "space_group": "Amm2", "property": "magnetocrystalline anisotropy and orbital moments", "method": {"name": "r²SCAN with spin–orbit coupling, in the projected form, by second variation, summed by tetrahedra", "program": "dft", "known_error": "On 20 ferromagnetic metals in our tests, given their measured structures and orders, it had the measured easy direction for 16 and the anisotropy constant within a factor of two for 10, but another order can reverse its sign. r²SCAN has no unique form for spins that can tilt. On 60 random magnets with small cells, in the DFT code but with smearing, older PAW data and coarser k-meshes, the spin–orbit part in its multicollinear form, which we trust less, differed from the projected form's by a median of 21%, and had the other sign for 6. In the projected form, second variation came within 10% of self-consistent runs for 56 of the 58 of those that had both."}, "notes": ["With so heavy an element, second variation can be a third off a self-consistent result.", "The anisotropy is for 0 K, and includes the dipolar energy. We haven't tested the orbital moments against measurements.", "The remaining notes are on the crystal's structure and ground state.", "r²SCAN can give a metal moments that are too large, or that the real one lacks, and can choose the wrong order."], "values": {"anisotropy_constant_MJ_per_m3": 0.74, "anisotropy_energy_meV_per_magnetic_atom": 0.26, "easy_axis": "b", "hard_axis": "a", "direction_is_clear_of_the_k_point_error": true, "orbital_moments_μB": {"spins along b": {"Ti": 0.007, "V": 0.024, "Ir": -0.004}, "spins along c": {"Ti": 0.001, "V": 0.01, "Ir": 0.009}}}, "structure": {"cell": {"a": 2.87, "b": 6.809, "c": 5.842}, "sites": [["Ti", "2a", 0, 0, 0], ["V", "2a", 0, 0, 0.4344], ["Ir", "4e", 0.5, 0.2196, 0.7185]], "relaxed_in": "r²SCAN", "starting_structure": "a calculated one from the Open Quantum Materials Database"}, "ground_state": {"method": "r²SCAN", "program": "dft", "energy_above_hull_meV_per_atom": 10, "magnetic_order": "antiferromagnetic"}, "notes_on_the_results": {"notes": ["In the calculated order, spins are parallel out to 2.87 Å, and opposed in all of the V–V pairs at 4.49 Å and in all at 5.33 Å. The real crystal's pattern can be another.", "Spin–orbit coupling is added to the collinear state by second variation. In r²SCAN the spin moments within atomic spheres are Ti ±0.24, V ±1.07, Ir ±0.03 μB.", "The easiest direction is b. Spins along c cost 0.263 meV per magnetic atom more, and along a, the hardest, 0.311. The barrier between the first two is K = 0.74 MJ/m³, to within about 0.06 from the k-points and how they are summed.", "In meV per magnetic atom, the energy along c less that along b is made of +0.235 from spin–orbit coupling in second variation with smearing, +0.043 from removing the smearing and −0.015 from the dipolar fields between the atoms (without a sample's shape). Half the change in each element's spin–orbit energy is Ti −0.013, V −0.016, Ir +0.223. That splits what two elements cause together equally between them, and would add up to the first part if second order were exact.", "Orbital moments are means over a site's atoms, projected on orthogonalised (Löwdin) atomic orbitals, in second variation, and positive where parallel to the atom's spin.", "The dipolar part is summed over the spin density of the run without spin–orbit coupling. It leaves out each atom's field on itself, taking an atom to be all the points that lie nearest to it. With touching spheres as the atoms, it would be −0.016 meV per magnetic atom, in place of −0.015.", "In its projected form, r²SCAN sees the spin density only along the direction that is being tested, so a tilt of the spins away from that direction has no exchange field.", "The finest k-mesh has 12,636 points. The directions' energies are summed on it by tetrahedra, which have no smearing but converge more slowly with the k-mesh. The density, the spin and orbital moments and the elements' shares have a Gaussian smearing of 0.1 eV. The PAW data and the cutoff, of 627 eV, are the defaults of the DFT code."]}, "run_times": {"this_property": ["r²SCAN single point (8 atoms, 468 k-points, spin-polarised): 21 s on 8 vCPUs (Intel Xeon).", "NumPy and SciPy, dipolar sum over the spin density: 2 s on 8 vCPUs (Intel Xeon).", "r²SCAN single point with force-theorem magnetic anisotropy, continued from the converged state, 2 runs (8 atoms, 468 k-points, spin-polarised): 5.1 min (3,744-point k-mesh for the non-self-consistent bands) and 12 min (12,636-point k-mesh for the non-self-consistent bands) on 8 vCPUs (Intel Xeon).", "Together these used 2.4 vCPU-hours."]}}